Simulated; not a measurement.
{"formula": "YFeNi", "space_group": "Imma", "property": "plasma frequency and Fermi velocity", "method": {"name": "r²SCAN", "program": "The DFT code and BoltzTraP2 26.3.1", "known_error": "In our tests on 28 metals, its plasma frequencies missed the measured ones by 13% in the median and were mostly too high, most of all in the magnets Fe and FeSn, at 1.7 and 2.6 times the measured."}, "notes": ["BoltzTraP2 interpolated the bands from 343 irreducible k-points. The sums over the Fermi surface are at 300 K, without spin–orbit coupling. The plasma frequency is Drude's, unscreened. All electrons are taken to have one mean free path λ, which isn't calculated. Correlations that make electrons heavier are left out.", "These are the figures of the magnetic order that is given, and can change much with that order.", "The remaining notes are on the crystal's structure and ground state.", "r²SCAN puts the magnetic metals Cr, Fe and Co too low in energy beside many of their compounds, so one that has been made can seem unstable, most of all where that element is among its competing phases.", "r²SCAN can give a metal moments that are too large, or that the real one lacks, and can choose the wrong order."], "structure": {"cell": {"a": 4.973, "b": 5.295, "c": 7.33}, "sites": [["Y", "4e", 0, 0.25, 0.6219], ["Fe", "4c", 0.25, 0.25, 0.25], ["Ni", "4a", 0, 0, 0]], "relaxed_in": "r²SCAN", "starting_structure": "a calculated one from the Alexandria database"}, "values": {"plasma_frequency_eV": 3.6, "rms_fermi_velocity_1e5_m_per_s": 3.33, "resistivity_times_mean_free_path_1e-16_ohm_m2": 13.7, "lowest_plasma_frequency_eV": 3.47, "highest_plasma_frequency_eV": 3.68, "resistivity_times_mean_free_path_along_best_axis_1e-16_ohm_m2": 12.6, "resistivity_times_mean_free_path_along_worst_axis_1e-16_ohm_m2": 15.3, "spin_polarisation_of_current_percent": 18}, "ground_state": {"method": "r²SCAN", "program": "dft", "energy_above_hull_meV_per_atom": 99, "magnetic_order": "ferromagnetic"}, "notes_on_the_results": {"notes": ["The plasma frequency is 3.68 eV along a, 3.65 along c and 3.47 along b, with a root mean square of 3.60.", "The resistivity times λ is 12.6 × 10⁻¹⁶ Ω m² along a, 13.4 along c and 15.3 along b, with a harmonic mean of 13.7.", "The mean plasma frequency is 2.77 eV for the majority spin and 2.30 eV for the minority spin, which add in squares. In these sums the two spins have 0.25 and 0.47 states per eV and atom, with root-mean-square velocities of 4.36 and 2.63 × 10⁵ m/s. With one relaxation time, the current's spin polarisation is 18%, in favour of the majority spin."]}, "run_times": {"this_property": ["r²SCAN single point with band energies, 3 runs (6 atoms, 1,024 k-points, spin-polarised): from 8 s (bands at 171 k-points) to 32 s (bands at 343 k-points) on 16 vCPUs, summing to 68 s.", "BoltzTraP2, band interpolation and Boltzmann transport, 2 runs (6 atoms): 8 s (11 bands, 343 irreducible k-points) and 9 s (12 bands, 171 irreducible k-points) on 4 vCPUs (Intel Xeon).", "Together these used 19 vCPU-minutes."]}}